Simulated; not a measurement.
{"material": "amorphous SiO₂/largely crystalline HfO₂ with an oxide layer of 50% Al and 50% Zr", "family": "dipole layers between amorphous silica and largely crystalline hafnia", "design": {"dopant": "Al", "codopant": "Zr", "share": 50}, "added_cations_1e14_per_cm2": {"Al": 3.63, "Zr": 3.63}, "method": "Learned potentials made this structure. NEP89 quenched the two films, and PET-MAD relaxed them, and then, with every mass set to 25 u, melted the middle of the stack at 5000 K, held it at 3200 K for 4.5 ps, cooled it to 1400 K in 9 ps and then to 100 K, and relaxed it. r²SCAN at 500 eV (PAW, Γ point, dipole correction) then relaxed it for up to 12 steps, towards 0.12 eV/Å. Atoms tagged 0 stayed where the potentials put them, and those tagged 2 moved as one body. The undoped stacks' and crystalline oxides' values were calculated beforehand in the DFT code, with the same PAW files. A threshold shift is the vacuum step of a blank, which is the same stack with a layer of HfO₂, less this stack's.", "check_against_measurements": "This method missed its check: for six elements, differences between mean shifts were 0.32 V off, where 0.25 was allowed and predicting no change gives 0.44. That supports a large change's direction, and not its size. The other quantities are unchecked. Measured with Al alone, in other stacks: +40 mV for each 10¹⁴/cm² (Suarez-Segovia et al., IEEE Electron Device Letters), and +0.12 V for 0.56 nm of its oxide (Zheng et al., IEEE Transactions on Electron Devices, 2022). No measured shift was compared for Zr.", "limits": "There is no silicon channel, gate metal or fixed charge, and the layer was put at the interface by hand. The potentials have no explicit long-range electrostatics. PET-MAD's energies favour large dipoles more than r²SCAN's do, so it probably exaggerates differences between layers. The slab's free faces can set its gap. The melt's height is fixed by an assumed volume for each oxide, which the added thickness mostly repeats.", "note": "This is one small glass. Its step scatters from glass to glass by 0.6 to 1.2 V, depending on the layer, so only the mean of many is a prediction. A state's shares are as the DFT code divides it among the atoms, and another division would give other shares.", "zero_of_the_shifts": "The blank only adds HfO₂ to HfO₂, which should shift nothing, yet its vacuum step lies 0.26 ± 0.05 V from that of the stack with no layer, for an unknown cause. So the zero of these shifts is unsure by about that much, and those from the blank were mostly more negative than the measured ones.", "threshold_shift_of_all_cells_V": {"mean": 0.092, "standard_error": 0.076, "cells": 128, "mean_from_the_stack_with_no_layer": 0.357}, "r2SCAN": {"vacuum_step_hafnia_less_silica_eV": -1.517, "slab_gap_eV": 4.162, "highest_filled_state_shares": {"O": 0.96, "Si": 0.03, "Hf": 0.01, "Al": 0.0, "Zr": 0.0}, "lowest_empty_state_shares": {"O": 0.38, "Si": 0.0, "Hf": 0.39, "Al": 0.0, "Zr": 0.23}, "threshold_shift_V": 1.063, "largest_force_left_eV_per_angstrom": 0.157, "dopants": {"Al": {"effective_coordination_number": 4.29, "oxygen_bond_angstrom": 1.799, "share_of_its_oxygens_on_Si": 0.53, "share_of_its_oxygens_on_Hf": 0.53}, "Zr": {"effective_coordination_number": 4.9, "oxygen_bond_angstrom": 2.07, "share_of_its_oxygens_on_Si": 0.28, "share_of_its_oxygens_on_Hf": 0.72}}, "Si_O_Si_bridges": 40, "oxygens_on_one_Si": 16, "O_O_bonds": 0}, "structure_from_the_learned_potentials": {"cell_angstrom": [10.5, 10.5, 29.0], "elements": "O O Si Si Si O O O Si O O Si O O Si O Si O Si Si O O O O O Si O Si O O O O Si O Si Si O O Si O O O O Si O O O O O O Si O O Si O O O O O O Si O Si O Si Si O O O Si Si O O O O O O O Hf O O Hf O Hf O Hf Hf O Hf O Hf Hf O O Hf O O O Hf O O O O O O Hf O O Hf O O Hf O O Hf O Hf O Hf O Hf Hf Hf O Hf O Hf O O O Hf O O O O O O O O O Hf O O Hf O Al Zr O Zr O O O O O O Al O Al Zr O O Al O Zr O O", "tags": "1110001110011001101110100001111000000010001001111010111100111110101110002211112111212211122112112221222112211121111121111221221112121211221111121111111111111111111111", "positions_angstrom": [[7.071, 8.992, 12.194], [1.931, 2.57, 10.22], [1.679, 7.098, 10.923], [5.177, 0.056, 6.924], [10.236, 8.836, 7.31], [8.065, 0.122, 8.623], [5.292, 6.226, 10.407], [1.6, 0.056, 10.575], [7.617, 10.483, 11.819], [1.141, 4.42, 7.704], [4.697, 5.555, 5.744], [3.41, 3.224, 10.216], [10.296, 1.315, 9.29], [2.021, 5.082, 5.339], [1.091, 3.98, 6.137], [0.37, 7.695, 11.624], [6.133, 8.683, 13.479], [6.965, 6.523, 6.887], [9.405, 10.475, 9.51], [6.367, 5.455, 9.49], [1.215, 6.285, 9.597], [5.476, 10.496, 8.487], [7.742, 5.636, 12.654], [4.266, 1.364, 6.525], [8.49, 2.088, 6.894], [3.159, 6.142, 5.869], [2.283, 10.496, 5.554], [5.203, 0.697, 9.948], [4.668, 8.171, 12.886], [3.798, 3.476, 11.76], [7.617, 6.546, 9.201], [9.384, 10.019, 6.514], [2.674, 8.983, 6.067], [4.204, 9.258, 6.645], [2.622, 1.268, 6.537], [8.585, 3.684, 6.551], [8.774, 4.814, 7.731], [2.877, 6.382, 7.457], [2.762, 9.651, 11.221], [6.706, 0.15, 6.318], [2.934, 7.616, 5.186], [1.292, 8.655, 6.899], [2.758, 8.244, 10.404], [8.154, 0.487, 7.045], [1.854, 2.555, 5.959], [9.023, 10.261, 11.053], [3.178, 4.57, 9.355], [4.166, 10.216, 17.926], [7.179, 4.312, 10.334], [9.471, 7.399, 7.117], [7.132, 0.752, 14.597], [7.084, 4.106, 5.96], [4.302, 3.501, 14.387], [1.392, 1.249, 9.507], [6.558, 0.771, 10.87], [6.346, 3.389, 12.511], [10.009, 3.853, 5.704], [5.543, 4.683, 8.107], [4.184, 10.358, 10.913], [9.015, 3.412, 12.244], [7.638, 4.219, 11.905], [3.981, 7.08, 15.156], [3.096, 10.198, 16.678], [2.164, 1.002, 8.097], [4.879, 3.866, 12.887], [2.068, 5.464, 8.52], [2.552, 1.232, 16.684], [4.538, 2.166, 9.669], [5.995, 10.103, 14.288], [8.352, 6.4, 7.75], [6.032, 5.204, 6.634], [10.206, 9.215, 8.891], [9.226, 3.335, 22.17], [1.72, 10.195, 21.551], [2.123, 3.374, 18.118], [9.905, 1.735, 20.36], [1.577, 7.532, 14.573], [4.439, 4.923, 16.527], [3.162, 8.596, 22.0], [6.782, 5.347, 15.502], [7.457, 4.452, 20.194], [5.672, 6.851, 16.31], [9.804, 8.679, 23.814], [5.66, 3.678, 20.73], [1.75, 1.6, 23.476], [2.931, 1.559, 21.813], [6.248, 10.413, 17.599], [4.867, 5.757, 20.887], [5.906, 3.508, 16.037], [3.98, 3.377, 21.966], [8.537, 1.416, 21.965], [8.785, 1.835, 17.475], [2.004, 1.583, 19.883], [6.661, 4.752, 22.71], [5.748, 0.054, 20.998], [9.658, 2.272, 15.594], [9.616, 7.029, 21.929], [7.063, 7.742, 23.741], [5.788, 6.616, 22.789], [6.184, 9.309, 19.448], [9.731, 10.17, 21.675], [1.355, 3.551, 21.676], [1.831, 8.647, 23.63], [6.687, 2.009, 21.38], [0.057, 10.059, 14.556], [0.477, 6.922, 23.39], [1.574, 6.811, 21.691], [4.568, 1.491, 20.148], [5.766, 7.303, 19.687], [2.127, 5.071, 19.993], [1.743, 5.026, 23.699], [3.658, 2.019, 18.388], [9.876, 5.187, 20.12], [6.226, 8.643, 16.817], [0.168, 6.142, 15.697], [6.829, 6.353, 18.259], [8.57, 5.239, 21.931], [9.244, 4.907, 15.016], [0.753, 3.35, 19.659], [5.273, 1.854, 17.146], [0.57, 6.801, 19.837], [2.874, 5.172, 21.99], [0.362, 3.384, 23.37], [9.42, 7.318, 14.447], [8.233, 8.538, 22.336], [9.746, 1.419, 23.658], [0.232, 8.458, 13.455], [10.404, 8.617, 19.617], [7.59, 0.863, 18.748], [7.23, 10.332, 22.334], [3.062, 5.195, 18.08], [9.767, 5.21, 23.711], [1.802, 6.85, 18.303], [5.247, 8.387, 21.552], [7.3, 7.007, 21.202], [3.02, 8.478, 20.067], [3.792, 6.762, 23.051], [4.158, 0.02, 22.238], [9.801, 3.426, 18.278], [10.458, 0.724, 17.814], [8.4, 4.987, 18.414], [1.977, 9.243, 17.336], [1.945, 5.302, 16.36], [0.538, 10.269, 23.264], [1.129, 4.928, 14.058], [2.92, 8.208, 18.375], [0.746, 1.052, 15.55], [4.327, 7.091, 18.142], [0.385, 0.044, 19.756], [2.323, 9.312, 12.769], [4.542, 3.821, 18.998], [4.762, 5.481, 13.096], [1.187, 2.166, 14.024], [6.66, 2.262, 14.749], [3.453, 9.773, 15.204], [4.408, 6.65, 11.821], [7.459, 3.513, 17.368], [7.953, 6.138, 14.302], [3.084, 5.259, 14.664], [7.697, 0.444, 16.122], [9.779, 6.195, 17.521], [3.195, 8.414, 14.142], [6.716, 7.537, 14.444], [10.194, 3.464, 13.874], [2.666, 6.329, 11.968], [8.039, 0.684, 13.235]]}, "structure_after_r2SCAN": {"cell_angstrom": [10.5, 10.5, 29.0], "elements": "O O Si Si Si O O O Si O O Si O O Si O Si O Si Si O O O O O Si O Si O O O O Si O Si Si O O Si O O O O Si O O O O O O Si O O Si O O O O O O Si O Si O Si Si O O O Si Si O O O O O O O Hf O O Hf O Hf O Hf Hf O Hf O Hf Hf O O Hf O O O Hf O O O O O O Hf O O Hf O O Hf O O Hf O Hf O Hf O Hf Hf Hf O Hf O Hf O O O Hf O O O O O O O O O Hf O O Hf O Al Zr O Zr O O O O O O Al O Al Zr O O Al O Zr O O", "tags": "1110001110011001101110100001111000000010001001111010111100111110101110002211112111212211122112112221222112211121111121111221221112121211221111121111111111111111111111", "positions_angstrom": [[7.03, 8.944, 12.126], [1.834, 2.623, 10.11], [1.542, 7.097, 10.911], [5.177, 0.056, 6.924], [10.236, 8.836, 7.31], [8.065, 0.122, 8.623], [5.228, 6.321, 10.299], [1.528, 0.077, 10.516], [7.542, 10.463, 11.775], [1.141, 4.42, 7.704], [4.697, 5.555, 5.744], [3.33, 3.215, 10.15], [10.24, 1.325, 9.242], [2.021, 5.082, 5.339], [1.091, 3.98, 6.137], [0.215, 7.686, 11.554], [5.977, 8.652, 13.33], [6.965, 6.523, 6.887], [9.392, 10.47, 9.511], [6.325, 5.501, 9.456], [1.169, 6.24, 9.594], [5.476, 10.496, 8.487], [7.82, 5.37, 12.801], [4.266, 1.364, 6.525], [8.49, 2.088, 6.894], [3.159, 6.142, 5.869], [2.283, 10.496, 5.554], [5.135, 0.688, 9.924], [4.53, 8.183, 12.706], [3.592, 3.467, 11.711], [7.614, 6.555, 9.196], [9.384, 10.019, 6.514], [2.674, 8.983, 6.067], [4.204, 9.258, 6.645], [2.622, 1.268, 6.537], [8.585, 3.684, 6.551], [8.774, 4.814, 7.731], [2.877, 6.382, 7.457], [2.668, 9.647, 11.154], [6.706, 0.15, 6.318], [2.934, 7.616, 5.186], [1.292, 8.655, 6.899], [2.656, 8.206, 10.383], [8.154, 0.487, 7.045], [1.854, 2.555, 5.959], [8.98, 10.262, 11.055], [3.192, 4.594, 9.335], [3.622, 10.186, 17.776], [7.081, 4.352, 10.325], [9.471, 7.399, 7.117], [6.831, 0.751, 14.46], [7.084, 4.106, 5.96], [3.98, 3.558, 14.223], [1.329, 1.268, 9.456], [6.485, 0.748, 10.838], [6.156, 3.31, 12.396], [10.009, 3.853, 5.704], [5.543, 4.683, 8.107], [4.095, 10.338, 10.848], [8.825, 3.173, 12.119], [7.509, 4.077, 11.865], [3.632, 6.967, 14.837], [2.675, 10.195, 16.425], [2.164, 1.002, 8.097], [4.72, 3.856, 12.788], [2.068, 5.464, 8.52], [2.124, 1.219, 16.406], [4.475, 2.162, 9.655], [5.759, 10.072, 14.085], [8.352, 6.4, 7.75], [6.032, 5.204, 6.634], [10.206, 9.215, 8.891], [8.622, 3.343, 21.873], [1.116, 10.203, 21.254], [1.608, 3.372, 17.813], [9.303, 1.773, 20.028], [1.288, 7.666, 14.521], [4.133, 4.947, 16.413], [2.559, 8.604, 21.702], [6.518, 5.287, 15.424], [6.891, 4.463, 19.915], [5.275, 6.779, 16.078], [9.201, 8.687, 23.517], [5.089, 3.692, 20.491], [1.147, 1.608, 23.179], [2.328, 1.567, 21.516], [5.745, 10.374, 17.38], [4.292, 5.769, 20.61], [5.462, 3.474, 15.893], [3.376, 3.385, 21.669], [7.934, 1.424, 21.668], [8.284, 1.831, 17.322], [1.44, 1.6, 19.601], [6.058, 4.76, 22.413], [5.158, 0.058, 20.722], [9.092, 2.297, 15.408], [9.013, 7.037, 21.632], [6.46, 7.75, 23.444], [5.184, 6.624, 22.492], [5.638, 9.289, 19.205], [9.127, 10.178, 21.378], [0.752, 3.559, 21.379], [1.228, 8.655, 23.333], [6.083, 2.025, 21.134], [-0.148, 10.197, 14.26], [-0.127, 6.93, 23.092], [0.97, 6.819, 21.394], [3.982, 1.497, 19.908], [5.219, 7.3, 19.407], [1.561, 5.148, 19.631], [1.14, 5.034, 23.402], [3.123, 2.007, 18.146], [9.333, 5.16, 19.897], [5.727, 8.604, 16.611], [-0.043, 6.409, 15.83], [6.33, 6.356, 18.025], [7.967, 5.247, 21.634], [9.091, 5.061, 15.26], [0.221, 3.381, 19.354], [4.774, 1.806, 16.947], [0.006, 6.793, 19.395], [2.27, 5.18, 21.693], [-0.241, 3.392, 23.073], [9.16, 7.418, 14.469], [7.63, 8.546, 22.039], [9.143, 1.427, 23.361], [-0.056, 8.487, 13.358], [9.894, 8.643, 19.313], [7.077, 0.792, 18.578], [6.626, 10.34, 22.037], [2.607, 5.162, 17.728], [9.163, 5.218, 23.414], [1.254, 6.832, 17.738], [4.644, 8.395, 21.255], [6.703, 7.01, 20.926], [2.29, 8.372, 19.763], [3.189, 6.77, 22.754], [3.555, 0.028, 21.94], [9.336, 3.502, 17.947], [10.009, 0.765, 17.566], [7.886, 4.986, 18.193], [1.492, 9.235, 16.95], [1.592, 5.166, 15.917], [-0.065, 10.277, 22.967], [0.68, 5.181, 13.574], [2.383, 8.206, 18.055], [0.253, 1.183, 15.415], [3.788, 7.1, 17.892], [-0.191, 0.058, 19.509], [2.165, 9.321, 12.669], [3.987, 3.804, 18.76], [4.69, 5.468, 12.904], [0.835, 2.504, 14.107], [6.228, 2.206, 14.615], [3.342, 9.728, 15.086], [4.309, 6.682, 11.699], [6.931, 3.429, 17.286], [7.774, 6.131, 14.368], [2.598, 5.284, 14.123], [7.299, 0.404, 16.002], [9.329, 6.377, 17.603], [2.964, 8.424, 14.006], [6.482, 7.474, 14.313], [9.805, 3.699, 13.812], [2.545, 6.348, 12.002], [7.851, 0.683, 13.196]]}, "run_times": ["melt and quench of 2 cells with the learned potential PET-MAD, 64 runs (166 atoms): 2,160 to 4,729 s each on 4 vCPUs (Intel Xeon).", "r²SCAN relaxation, 128 runs (166 atoms): 83 to 837 s each on 16 vCPUs (AMD EPYC, Intel Xeon).", "HSE06 single point, 4 runs (166 atoms): 379 to 714 s each on 16 vCPUs (AMD EPYC, Intel Xeon)."]}